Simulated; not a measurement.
{"formula": "FeIn2O4", "space_group": "I4_1/amd", "property": "magnetic ordering temperature, exchange couplings and magnons", "method": {"name": "r²SCAN+U (U = 2.5 eV on Fe) fit to collinear orders' energies, with a classical Monte Carlo", "program": "The DFT code and UppASD 6.0.2", "known_error": "On oxides and fluorides with a U it was mostly too low, and came within a quarter of the measured ordering temperature for 7 of 9 in our first test but only 1 of 11 in a second, where it gave 0.1 to 2 times the measured one, and it was far too high for a ferromagnetic iodide."}, "notes": ["These values belong to the calculated collinear order, which may well not be the real one, and another order would have others.", "The couplings are from the energies of collinear orders, with the relaxed crystal held. 11 runs were made, in cells of up to 28 atoms. The k-meshes have 64 to 125 points.", "The model leaves out anisotropy, which can hold a collinear order against a small gain.", "The Curie–Weiss temperature is much rougher than an ordering temperature, and can have the wrong sign where couplings compete.", "A coupling's neighbours are the number of such pairs that an atom of its first site has, on average.", "With the same couplings, quantum spins S would have mean-field and Curie–Weiss temperatures (S + 1)/S times as large as these classical ones.", "With a U the couplings and magnons may still be too strong. Classical spins order too low, which can hide that in the temperature.", "The remaining notes are on the crystal's structure and ground state.", "In our tests on oxides, the gap in r²SCAN with a U missed measured ones by 0.5 eV on average, and was about as often too wide as too narrow.", "r²SCAN+U can choose the wrong magnetic order, or give one to a crystal that really has none."], "caution": "Some of these results are doubtful; see the notes after them.", "values": {"neel_temperature_K": null, "mean_field_temperature_K": null, "curie_weiss_temperature_K": -34, "model_keeps_the_order": false, "magnon_bandwidth_meV": null, "mean_spins_with_what_they_induce_μB": {"Fe": 4.0}, "chief_couplings": [{"pair": "Fe–Fe", "distance_Å": 3.89, "neighbours": 4, "spins": "opposed", "J_meV": -1.47}, {"pair": "Fe–Fe", "distance_Å": 6.31, "neighbours": 4, "spins": "parallel", "J_meV": -0.24}, {"pair": "Fe–Fe", "distance_Å": 6.39, "neighbours": 8, "spins": "parallel", "J_meV": -0.24}]}, "structure": {"origin_choice": 2, "cell": {"a": 6.308, "c": 9.142}, "sites": [["Fe", "4a", 0, 0.75, 0.125], ["In", "8d", 0, 0, 0.5], ["O", "16h", 0, 0.0119, 0.261]], "relaxed_in": "r²SCAN+U (U = 2.5 eV on Fe)", "starting_structure": "a calculated one from the Open Quantum Materials Database"}, "ground_state": {"method": "r²SCAN+U", "program": "dft", "energy_above_hull_meV_per_atom": 36, "magnetic_order": "antiferromagnetic"}, "notes_on_the_results": {"notes": ["They are fitted to E = −Σ J e·e over pairs of unit vectors, so a positive J favours parallel spins. There are 4 couplings, out to 7.4 Å, which take in those of longer bonds. Of the couplings, 1 is too small to tell from none, and taken as none. The fit misses the energies by 0.01 meV per spin, where those energies span 5.9 meV per spin.", "All of one atom's couplings add up to: Fe +2.96 meV. In such a sum each counts as positive where it favours this order. In the model, parallel spins lie 5.9 meV per spin above this order, with the structure held.", "Cooled in UppASD, the model ends in a spiral or canted state, 0.11 meV per spin below this order. That gain is 7.1% of the cooled state's energy. In that state the Fe–Fe pairs at 3.89 Å that are opposed in this order have a mean cosine of −0.72, and the Fe–Fe pairs at 6.39 Å that are parallel in this order have a mean cosine of +0.05.", "In a classical Monte Carlo (UppASD) the cooled state orders at 1.2 K, against 12 K in mean field. Since that state isn't the collinear order that was calculated, neither of its temperatures is given as a value. Many other orders have almost the same energy, and the order in which the simulated sample began may only be frozen in, so the Monte Carlo's figure is an upper bound.", "The remaining notes are on the crystal's structure and ground state.", "The lowest calculated mixture of competing phases rests on the fitted energy of Fe, with which that metal's compounds are usually off by 0.1 eV for each of its atoms, and seldom by over 0.3. Alloys and other metal-rich compounds of Fe are left out in r²SCAN+U, and one of them might lower the mixture."]}, "run_times": {"this_property": ["r²SCAN+U single point, 2 runs (14 atoms, 5×5×5 k-mesh, spin-polarised): 13 to 18 s each on 4 vCPUs (AMD EPYC).", "r²SCAN+U single point, 9 runs (28 atoms, spin-polarised): from 14 s (64 k-points) to 35 s (72 k-points) on 16 vCPUs, summing to 3.0 min.", "UppASD, classical Heisenberg Monte Carlo temperature scan with the model's ground state (2 spins and 16 couplings per cell, supercells of some thousands of spins): 21 s on 16 vCPUs (Intel Xeon).", "Together these used 56 vCPU-minutes."]}}